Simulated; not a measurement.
{"formula": "Co3Zn5", "space_group": "Fmmm", "property": "relaxed structure and formation energy", "method": {"name": "r²SCAN", "program": "dft", "known_error": "On magnetic metals in our tests, it missed measured formation enthalpies by 0.08 eV per atom and volumes by 2% on average. Its competing phases and elements may have used any of our builds. Put on one zero, their energies agreed within 0.13 meV per atom in nine of ten, but about one magnetic run in fifty ended in another state."}, "notes": ["A learned potential took the relaxation's first steps, and DFT finished it. No distortion of lower symmetry was looked for, except any that an order of spins or orbitals brings, so the crystal may be unstable against one.", "The hull is built from a list of measured and predicted phases of these elements, in the same method. Most of those were relaxed by a learned potential and then loosely by DFT, which in a few left the potential's cell as it was.", "In our tests the cohesive energies of 22 transition metals missed by 0.4 eV per atom on average, and a compound carries its elements' errors in proportion.", "The states at the Fermi level are averaged over about 0.1 eV.", "A label such as Co1 counts that element's sites, in the structure's order.", "The formation energy is relative to ferromagnetic fcc Co (lower in r²SCAN than its usual form) and hcp Zn.", "r²SCAN puts the magnetic metals Cr, Fe and Co too low in energy beside many of their compounds, so one that has been made can seem unstable, most of all where that element is among its competing phases. In our tests, the formation energies of CoSb, Co₂P, Zr₂Co, HfCo₂, FeGe, FeSi and Cr₃Si lay about 0.1 to 0.2 eV per atom above measured ones, but those of Pt's alloys with Cr or Fe (CrPt₃, FePt, FePt₃ and Fe₃Pt) lay about as far below.", "r²SCAN can give a metal moments that are too large, or that the real one lacks, and can choose the wrong order."], "values": {"formation_energy_eV_per_atom": 0.0, "energy_above_hull_meV_per_atom": 69, "cohesive_energy_eV_per_atom": 2.69, "band_gap_eV": 0.0, "states_at_fermi_level_per_eV_per_atom": 0.43, "unenhanced_sommerfeld_coefficient_mJ_per_K2_per_mol_of_atoms": 1.01, "density_g_per_cm3": 8.48, "volume_Å3_per_atom": 12.33, "magnetic_order": "antiferromagnetic", "kind_of_order_is_decided_in_this_method": true, "net_moment_μB_per_formula_unit": 0.0, "dimensions_of_bonding": 3, "is_polar": false, "nearest_neighbours_Å": {"Zn–Zn": 2.52, "Co–Co": 2.53, "Co–Zn": 2.53}, "neighbours": {"Co1": "10 Zn (2 at 2.53 and 8 at 2.63 Å) and 2 Co at 2.56 Å [cuboctahedron]", "Co2": "3 Co (2 at 2.53 and 1 at 2.56 Å) and 9 Zn (1 at 2.56 and 8 at 2.61 Å) [cuboctahedron]", "Zn1": "4 Co (2 at 2.53 and 2 at 2.56 Å) and 8 Zn at 2.63 Å [cuboctahedron]", "Zn2": "6 Zn at 2.52 to 2.63 Å and 6 Co (4 at 2.61 and 2 at 2.63 Å) [cuboctahedron]"}, "lowest_mixture_of_other_formulas": [{"formula": "Co2Zn3", "space_group": "P4_132", "share_of_atoms": 0.898, "formation_energy_eV_per_atom": -0.069, "structure_is_from": "our own calculations"}, {"formula": "Co2Zn11", "space_group": "I-43m", "share_of_atoms": 0.102, "formation_energy_eV_per_atom": -0.065, "structure_is_from": "the Materials Project"}], "energy_above_that_mixture_meV_per_atom": 69}, "structure": {"cell": {"a": 5.069, "b": 7.599, "c": 10.241}, "sites": [["Co", "4a", 0, 0, 0], ["Co", "8i", 0, 0, 0.2497], ["Zn", "4b", 0, 0, 0.5], ["Zn", "16j", 0.25, 0.25, 0.127]], "relaxed_in": "r²SCAN", "before_relaxation": {"source": "a calculated one from the Alexandria database", "space_group": "Fmmm", "cell": {"a": 5.242, "b": 7.261, "c": 10.541}, "sites": [["Co", "4a", 0, 0, 0], ["Co", "8i", 0, 0, 0.2459], ["Zn", "4b", 0, 0, 0.5], ["Zn", "16j", 0.25, 0.25, 0.1288]]}}, "notes_on_the_results": {"notes": ["Another structure of this formula, one from Alexandria in space group Cmmm, lies 2 meV per atom below the crystal, which counts as a tie, and its volume is about 2% larger."]}, "run_times": {"relaxation_and_ground_state": ["The learned potential PET-OMat, first guess at the structure, which DFT may not use (8 atoms): 12 s on 4 vCPUs (AMD EPYC).", "r²SCAN single point, 7 runs (8 atoms): from 4 s (432 k-points, light settings) to 36 s (480 k-points, spin-polarised, light settings) on 4 vCPUs, summing to 1.7 min.", "r²SCAN single point, 11 runs (spin-polarised): from 5 s (16 atoms, 240 k-points, light settings) to 37 s (16 atoms, 252 k-points, light settings) on 16 vCPUs, summing to 2.6 min.", "r²SCAN relaxation, 4 runs (spin-polarised): from 10 s (16 atoms, 192 k-points, 5 steps) to 35 s (16 atoms, 192 k-points, 7 steps) on 16 vCPUs, summing to 70 s.", "r²SCAN single point with band energies (16 atoms, 480 k-points, bands at 208 k-points, spin-polarised): 36 s on 16 vCPUs (Intel Xeon).", "Together these used 78 vCPU-minutes."]}}